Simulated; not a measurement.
{"formula": "GaSbS3", "space_group": "Pnma", "property": "surface energy and band edges", "of": {"face": "(1 1 1)", "termination": "S (out of GaS), with GaS at 1.03 Å, SbS at 1.25 Å, Ga (out of GaS) at 1.52 Å and S at 1.75 Å beneath it as cut"}, "method": {"name": "r²SCAN+rVV10 on a slab, with HSE06 for the band edges that are marked so", "program": "dft", "known_error": "In our tests on ten faces, ionisation energies were on average 0.4 eV off in HSE06 and 0.8 in r²SCAN, and up to 1.1 and 1.7 too low (MgO), and seven faces' affinities 0.3 and 0.4 eV off on average, and up to 0.9 and 1.2; the surface energy is untested."}, "notes": ["Layers, chains or molecules can stay where the learned potential left them, with forces under the limit, so the outer atoms' moves are unsure.", "The cut isn't flat, but goes round some atoms.", "The cut breaks 6.0 Sb–S (2.74 to 2.75 Å) and 3.0 Ga–S (2.37 Å) bonds per nm², for the two new faces together.", "The slab is bare and stoichiometric. A learned potential (PET-OMat) chose its cut and starting positions, from which r²SCAN+rVV10 relaxed it, with its middle held. A reconstruction may have been missed.", "The values leave out spin–orbit coupling.", "The remaining notes are on the crystal's structure and ground state.", "The gap in r²SCAN+rVV10 is typically 20 to 30% too narrow, by our tests."], "values": {"surface_energy_J_per_m2": 0.37, "ionisation_energy_eV": 6.32, "electron_affinity_eV": 4.68, "ionisation_energy_hse06_eV": 6.61, "electron_affinity_hse06_eV": 4.45, "gap_at_face_eV": 1.65, "tensile_surface_stress_averaged_over_directions_N_per_m": 0.1, "outer_atoms_move_out_from_slab_middle_A": {"S": -0.01}}, "structure": {"cell": {"a": 9.093, "b": 3.841, "c": 13.016}, "sites": [["Ga", "4c", 0.0933, 0.25, 0.0738], ["Sb", "4c", 0.0237, 0.25, 0.6284], ["S", "4c", 0.0529, 0.25, 0.8974], ["S", "4c", 0.148, 0.25, 0.462], ["S", "4c", 0.277, 0.25, 0.1863]], "relaxed_in": "r²SCAN+rVV10", "starting_structure": "a guess, made by putting other elements into another crystal's structure, and relaxing or resizing it with learned potentials", "slab": {"atoms": 120, "thickness_A": 20.5, "surface_cell": {"a": 9.87, "b": 13.57, "gamma": 83.7}}}, "ground_state": {"method": "r²SCAN+rVV10", "program": "dft", "energy_above_hull_meV_per_atom": 33, "magnetic_order": "none"}, "notes_on_the_results": {"notes": ["Relaxing forms new Ga–S bonds of 2.35 Å in place of severed ones.", "Another cut of this face gives 0.38 J/m²."]}, "run_times": {"this_property": ["The learned potential PET-OMat, first guess at the structure, which DFT may not use (20 atoms): 14 s on 4 vCPUs (AMD EPYC).", "The learned potential PET-OMat, screening and relaxations of candidate slabs, 2 runs (at most 128 atoms): 1.7 min (1 face) and 5.2 min (13 faces) on 16 vCPUs.", "r²SCAN+rVV10 relaxation in a fixed cell, 6 runs (cell with vacuum): from 20 s (20 atoms, 10 k-points, 7 steps) to 2.0 min (120 atoms, 4 k-points, 7 steps) on 16 vCPUs, summing to 6.7 min.", "r²SCAN+rVV10 single point, 4 runs (20 atoms): from 12 s (8 k-points, cell with vacuum) to 16 s (18 k-points, cell with vacuum) on 4 vCPUs (AMD EPYC), summing to 56 s.", "r²SCAN+rVV10 single point, 7 runs (cell with vacuum): from 13 s (80 atoms, 2 k-points) to 1.8 min (120 atoms, 6 k-points) on 16 vCPUs, summing to 6.6 min.", "r²SCAN+rVV10 single point with band energies, 3 runs (cell with vacuum): from 27 s (40 atoms, 18 k-points, bands at 21 k-points) to 3.2 min (120 atoms, 6 k-points, bands at 14 k-points) on 16 vCPUs (AMD EPYC), summing to 6.4 min.", "r²SCAN+rVV10 single point with band energies, 2 runs (20 atoms, 24 k-points, bands at 1 k-point): 10 s each on 4 vCPUs (AMD EPYC).", "HSE06 single point with band energies (20 atoms, 24 k-points, bands at 2 k-points): 36 s on 16 vCPUs (AMD EPYC).", "HSE06 single point, 3 runs (cell with vacuum): from 32 s (20 atoms, 8 k-points) to 3.2 min (80 atoms, 2 k-points) on 16 vCPUs, summing to 6.8 min.", "Together these used 9.2 vCPU-hours.", "These runs were for 3 cuts of its faces together."]}}